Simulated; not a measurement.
{"fragment": "cyclo[C(CHC)CHCHCHCH]", "formula": "C7H5", "face": "Ru(10-11)", "about": "Part of a network of reactions for the thermal atomic layer deposition of Ru on itself. The slab was cut from the crystal at rev-vdW-DF2's lattice (a = 2.711, c = 4.276 Å), and is 6.5 Å thick, with its lowest 50% of atoms held. In rev-vdW-DF2 its surface energy is 10% above that of the lowest face that was tried, (0001). In rev-vdW-DF2's tests of this slab with Cl, CO and an adatom, a finer k-mesh than the energies' moved an energy of adsorption by up to 0.02 eV (1.0%), a wider cell (where the site was the same) by 0.008 eV (0.4%), and more held layers by 0.09 eV (4.8%), where the percentages are of those energies' mean size.", "method": "Plane-wave PAW DFT. rev-vdW-DF2 made the structures and vibrations, from starts that learned potentials proposed, and r²SCAN+rVV10, optB88-vdW and RPBE are single points on those structures. optB88-vdW is close kin to rev-vdW-DF2, so their agreement shows little, and RPBE has no dispersion, so it binds large fragments too weakly. A star marks what is adsorbed. Each fragment is alone in its cell on a clean face, where a film that grows is crowded and rough. Energies are electronic, with no zero-point energy unless they say so. The slab is Ru56, with its lowest 28 atoms held, in a cell of 0.93 nm² by 22.5 Å, with a dipole correction. Its k-mesh is 2×2 shifted for structures and 3×3 for energies, which are extrapolated from a Gaussian smearing of 0.2 eV. Each energy had a search for lower electronic states. rev-vdW-DF2's also tested for a magnet, and the other methods have spin only where it found one. Free molecules and solids were relaxed in rev-vdW-DF2 too, in cells and meshes of their own, and each method has one cutoff for them and the slab. Atoms count as bonded within 1.22 times the sum of their covalent radii plus 0.1 Å, and hollows of different stacking aren't told apart. Wavenumbers are with the slab held still, so by the reduced mass the stretch of a bond to one of its atoms is too low, by up to about half where that atom is much the lighter.", "search": "The learned potential PET-MAD relaxed 112 starts, which were made by docking it at random sites. It then tried 96 changes to the lowest. Another learned potential relaxed 144 more starts. DFT relaxed 5 of the proposed structures.", "known_errors": ["Against 9 binding energies of H, O and small molecules on Ru, Rh and Ir, derived from measurements, the mean absolute error was 0.33 eV (29% of the mean size) in rev-vdW-DF2, 0.49 (43%) in r²SCAN+rVV10, 0.33 (29%) in optB88-vdW and 0.29 (25%) in RPBE. In rev-vdW-DF2, all of them were too strong. RPBE's error is mostly that of NH₃ and two alkanes, which it binds too weakly or not at all. In rev-vdW-DF2, 7 differences between them of over 0.2 eV (0.61 on average) were 25% off, and 100% had the right sign. So rev-vdW-DF2 missed our pass mark (0.2 eV and 25%, with differences under 50% off and 85% right in sign). Trends between faces are barely tested. No measured case had a halogen, a precursor or a large ligand, or was on Mo or a compound.", "A random 75 early fragments were searched again, about three times as hard and from another seed. In rev-vdW-DF2 that found a state over 0.1 eV lower (3% of a mean formation energy) in 6 of them, by at most 0.8 eV. The larger ones among them had had about 50 to 65 starts on PET-MAD, where later ones have 112."], "first_starts_that_became_something_else_on_PET-MAD": {"cyclo[C(CHC)CCHCHCH]* + H*": 5, "cyclo[C(CHC)CHCCHCH]* + H*": 4, "cyclo[C(CC)CHCHCHCH]* + H*": 2, "cyclo[CCCHCHCH]* + CHC* + H*": 1, "others": 1}, "formation_energy_eV": {"reaction": "7 CH4(g) → cyclo[C(CHC)CHCHCHCH]* + 11.5 H2(g)", "rev-vdW-DF2": 5.19, "r²SCAN+rVV10": 5.92, "optB88-vdW": 5.42, "RPBE": 7.84, "range": "2.65 eV, 43% of their mean size (0.73 eV without RPBE)", "signs": "agree"}, "in_rev-vdW-DF2": {"bonded": "C to 4 Ru; C to 1 Ru (×6)", "bonds_to_the_slab_Å": {"C1–Ru(s)": [2.04, 2.12, 2.14, 2.33], "C2–Ru(s)": [2.23], "C4–Ru(s)": [2.48], "C5–Ru(s)": [2.17], "C7–Ru(s)": [2.44], "C9–Ru(s)": [2.18], "C11–Ru(s)": [2.25]}, "own_bonds_Å": {"C1–C2": 1.44, "C2–C4": 1.46, "C4–C5": 1.45, "C5–C7": 1.45, "C7–C9": 1.44, "C4–C11": 1.45, "C9–C11": 1.47}, "bader_charge_e": -0.89, "bader_charges_e": {"C1": -0.56, "C2": -0.08, "C4": -0.07, "C5": -0.14, "C7": -0.1, "C9": -0.13, "C11": -0.13}, "work_function_eV": {"clean": 5.2, "with_it": 4.32}, "d_band_centre_of_the_bonded_atoms_when_clean_eV": -1.38, "largest_move_of_a_slab_atom_Å": 0.13, "wavenumbers_cm-1": "80 159 169 245 319 319 353 404 460 575 588 593 658 696 742 761 771 796 856 885 965 971 1026 1103 1154 1169 1262 1289 1317 1331 1391 3027 3080 3082 3093 3124", "poses_and_their_eV_above_it_on_the_structures_mesh": [["C to 4 Ru; C to 1 Ru (×6)", 0.0], ["C to 4 Ru; C to 1 Ru (×6)", 0.21], ["C to 3 Ru; C to 1 Ru (×6)", 0.22], ["C to 4 Ru; C to 1 Ru (×5); C to 2 Ru", 0.31]], "structure_Å": "C1 0.00 0.00 0.88; C2 1.00 -0.41 1.83; H3 0.88 -1.23 2.54; C4 2.04 0.61 2.02; C5 3.46 0.44 2.20; H6 3.93 -0.43 2.65; C7 4.04 1.78 2.22; H8 5.06 1.99 2.54; C9 2.99 2.76 2.14; H10 3.04 3.75 2.60; C11 1.73 2.03 1.96; H12 0.76 2.41 2.31; Ru(s) 1.40 1.52 -0.20; Ru(s) 1.37 -1.22 -0.22; Ru(s) -1.27 1.48 0.04; Ru(s) -1.32 -1.29 0.01; Ru(s) 3.72 0.12 0.07; Ru(s) 3.68 2.89 0.08"}, "run_times": ["a search for a fragment's poses with the learned potential PET-MAD (68 atoms): 542 s on 16 vCPUs (AMD EPYC).", "relaxations with a learned potential, and not DFT (68 atoms): 21 s on one shared H100.", "rev-vdW-DF2 relaxation of a slab, 6 runs (56 to 68 atoms): 27 to 186 s each on 16 vCPUs (AMD EPYC, Intel Xeon).", "rev-vdW-DF2 single point on a slab, with a search for lower electronic states, 3 runs (56 to 68 atoms): 19 to 793 s each on 16 vCPUs (AMD EPYC, Intel Xeon).", "r²SCAN+rVV10 single point on a slab, with a search for lower electronic states, 2 runs (56 to 68 atoms): 134 to 153 s each on 16 vCPUs (AMD EPYC).", "optB88-vdW single point on a slab, with a search for lower electronic states, 2 runs (56 to 68 atoms): 45 to 81 s each on 16 vCPUs (AMD EPYC, Intel Xeon).", "RPBE single point on a slab, with a search for lower electronic states, 2 runs (56 to 68 atoms): 42 to 65 s each on 16 vCPUs (AMD EPYC, Intel Xeon).", "rev-vdW-DF2 force constants of an adsorbate by finite differences in the DFT code, 2 runs (68 atoms): 436 to 447 s each on 16 vCPUs (AMD EPYC)."]}